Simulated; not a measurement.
{"material": "VIr on InP(001)", "family": "metallic compounds on III–V and II–VI semiconductors", "design": {"semiconductor": "InP", "face": "(001)", "contact": "VIr"}, "name": "VIr on InP(001)", "semiconductor": "InP", "semiconductor_face": "(001)", "contact": "VIr", "contact_structure": "relaxed from COD 2310206", "contact_space_group": "Cmmm", "spin": "none, so any magnetic order is left out", "terminating_element": null, "segregated_element": null, "method": "Periodic cells of alternating semiconductor and contact, each with two interfaces and its own orientation of the contact, which takes the strain. The learned potential PET-MAD chose each cell's endings and arrangement. Our DFT code then relaxed all but the semiconductor's middle in r²SCAN (PAW, 480 eV). A barrier joins r²SCAN's Fermi level to the bulk's HSE06 band edges through the electrostatic potential in that middle, with spin–orbit coupling in the valence edge. It and the interface energy are means of the cell's two interfaces. The interface energy is against the bulk semiconductor and the strained contact, whose strain energy is the learned potential's, at the chemical potentials given, which are in the middle of any range that is left free, and against the pure element for any added atoms. That with no reservoir has each cell at the potentials that favour it least, of those that the two crystals allow. A relaxation has settled once its forces are under 0.12 eV/Å and the next step promises under 0.03 eV, or once they are under 0.35 eV/Å and two steps have gained under 0.03 eV.", "check_against_measurements": {"summary": "This method failed its comparison with measurements on such contacts. Against 47 published barriers of cleanly laid contacts on III–V crystals, nearly all pure metals and two on an antimony-covered face, it was 0.30 eV off (root mean square), and 0.19 eV too low on average. The difference between two contacts on one crystal was 0.22 eV off, which is worse than the 0.17 eV of predicting none, though the difference between two semiconductors under one metal did beat that. These compounds, the ordered alloys and interface energies are unchecked. So these values are this method's, and aren't known to be a real contact's.", "properties": {}}, "notes": ["every interface is clean and at 0 K; the search lets the outer 3 to 4 Å of each crystal mix, which for a reactive metal can take up most or all of the contact, as that may be only 11 Å thick", "the search is short and can miss the lowest arrangement, and the barriers have no image lowering or band bending", "the k-mesh is shifted to leave out the zone's centre, so states at a band's very edge aren't sampled; a negative barrier means that the Fermi level lies in the band, and its size is rough", "VASP supplied the band edges' small steps from the k-mesh to the true extrema, and the spin–orbit shift"], "caution": "Some of these results are doubtful; see the notes after them.", "electron_barrier_eV": 0.16, "hole_barrier_eV": 1.18, "hse06_band_gap_eV": 1.34, "interface_energy_J_per_m2": 0.96, "interface_energy_with_no_reservoir_J_per_m2": 1.36, "values_are": "means over the cells", "cells_without_a_result": 0, "barrier_standard_error_eV": 0.09, "barrier_standard_error_is": "from these cells' scatter", "chemical_potentials_against_the_elements_eV": {"In": -0.38, "P": -0.38, "V": -0.61, "Ir": -0.61}, "cells": [{"contact_face": "(110)", "contact_strains_percent": [5.0, 0.1], "area_angstrom2": 52.3, "formula": "In25Ir24P27V24", "electron_barrier_eV": 0.21, "hole_barrier_eV": 1.13, "interface_energy_J_per_m2": 1.08, "k_mesh": [6, 4, 1], "largest_force_eV_per_angstrom": 0.083, "relaxation_settled": true, "thickest_mixed_layer_angstrom": 0.4, "contact_atoms": 48, "contact_atoms_over_3.6_angstrom_from_the_semiconductors": 28, "structure_from_the_learned_potential": {"lattice_angstrom": [[4.174, 4.174, 0.0], [-8.349, 4.174, 0.0], [3.21, 1.337, 37.885]], "species": ["V", "V", "V", "V", "Ir", "Ir", "Ir", "Ir", "Ir", "Ir", "Ir", "Ir", "V", "V", "V", "V", "P", "P", "P", "V", "In", "In", "In", "P", "P", "P", "In", "In", "In", "P", "P", "P", "In", "In", "In", "P", "P", "P", "In", "In", "In", "P", "P", "P", "In", "In", "In", "P", "P", "P", "In", "In", "In", "P", "P", "P", "In", "In", "In", "P", "P", "P", "In", "In", "In", "P", "P", "P", "In", "V", "V", "V", "Ir", "Ir", "Ir", "Ir", "Ir", "Ir", "Ir", "Ir", "V", "V", "V", "V", "V", "V", "V", "V", "Ir", "Ir", "Ir", "Ir", "Ir", "Ir", "Ir", "Ir", "V", "V", "V", "V"], "cartesian_positions_angstrom": [[-5.492, 5.108, -15.87], [-3.396, 7.183, -15.86], [-2.376, 1.967, -15.853], [-0.29, 4.066, -15.84], [2.321, 3.54, -15.546], [0.219, 1.468, -15.521], [-4.958, 2.523, -15.508], [-2.895, 4.572, -15.503], [-6.566, 4.108, -13.762], [-4.512, 6.206, -13.749], [0.836, 5.039, -13.736], [-1.363, 3.034, -13.738], [-0.739, 0.391, -13.35], [1.326, 2.486, -13.301], [-1.879, 5.653, -13.3], [-3.922, 3.552, -13.185], [-0.491, 2.117, -11.748], [0.048, 5.844, -11.68], [-3.8, 5.359, -11.632], [-1.718, 4.29, -11.41], [-6.341, 3.368, -11.207], [2.212, 2.451, -10.66], [-2.28, 1.968, -9.809], [-6.294, 4.46, -8.974], [-2.072, 4.331, -8.943], [2.082, 4.013, -8.646], [-4.194, 4.205, -7.502], [4.26, 4.146, -7.358], [-0.106, 4.134, -7.314], [-4.16, 6.225, -5.918], [-0.003, 2.05, -5.88], [-4.184, 2.126, -5.953], [-2.087, 2.087, -4.428], [-2.087, 6.262, -4.428], [2.087, 2.087, -4.428], [-2.087, 4.174, -2.952], [-6.262, 4.174, -2.952], [2.087, 4.174, -2.952], [4.174, 4.174, -1.476], [0.0, 4.174, -1.476], [-4.174, 4.174, -1.476], [0.0, 2.087, 0.0], [-4.174, 2.087, 0.0], [-4.174, 6.262, 0.0], [-2.087, 6.262, 1.476], [2.087, 2.087, 1.476], [-2.087, 2.087, 1.476], [-6.262, 4.174, 2.952], [2.087, 4.174, 2.952], [-2.087, 4.174, 2.952], [0.0, 4.174, 4.428], [-4.174, 4.174, 4.428], [0.0, 0.0, 4.428], [-4.211, 2.093, 5.911], [-4.143, 6.255, 5.903], [0.01, 2.086, 5.928], [2.132, 2.018, 7.363], [-2.119, 2.154, 7.346], [-2.097, 6.264, 7.429], [2.102, 4.174, 8.712], [-2.248, 4.195, 8.923], [-6.193, 4.15, 8.962], [-0.024, 4.114, 10.108], [-0.037, 0.133, 10.219], [-4.241, 4.208, 10.732], [-3.332, 1.721, 11.792], [-4.797, 6.584, 11.822], [0.145, 2.179, 11.829], [-1.364, 5.427, 13.152], [-0.237, 0.216, 13.322], [-3.502, 3.368, 13.432], [1.846, 2.291, 13.411], [1.482, 4.876, 13.821], [-0.832, 2.825, 13.86], [-3.88, 5.946, 13.863], [-5.998, 3.952, 13.87], [-4.38, 2.322, 15.642], [0.758, 1.263, 15.645], [2.911, 3.365, 15.645], [-2.365, 4.39, 15.678], [0.275, 3.889, 15.926], [-2.842, 7.02, 15.947], [-4.97, 4.933, 15.953], [-1.829, 1.793, 15.978], [-1.773, 5.932, 17.732], [-0.738, 0.715, 17.755], [-3.851, 3.839, 17.722], [1.351, 2.808, 17.731], [-1.248, 3.33, 18.081], [-4.393, 6.466, 18.07], [0.822, 5.411, 18.085], [-6.478, 4.376, 18.071], [-2.829, 4.902, 19.916], [2.382, 3.858, 19.934], [-4.914, 2.813, 19.925], [0.298, 1.773, 19.923], [-0.237, 4.386, 20.262], [-3.36, 7.519, 20.24], [-2.323, 2.308, 20.265], [-5.444, 5.428, 20.248]]}, "structure_relaxed_in_r2scan": {"lattice_angstrom": [[4.174, 4.174, 0.0], [-8.349, 4.174, 0.0], [3.31, 1.268, 37.824]], "species": ["V", "V", "V", "V", "Ir", "Ir", "Ir", "Ir", "Ir", "Ir", "Ir", "Ir", "V", "V", "V", "V", "P", "P", "P", "V", "In", "In", "In", "P", "P", "P", "In", "In", "In", "P", "P", "P", "In", "In", "In", "P", "P", "P", "In", "In", "In", "P", "P", "P", "In", "In", "In", "P", "P", "P", "In", "In", "In", "P", "P", "P", "In", "In", "In", "P", "P", "P", "In", "In", "In", "P", "P", "P", "In", "V", "V", "V", "Ir", "Ir", "Ir", "Ir", "Ir", "Ir", "Ir", "Ir", "V", "V", "V", "V", "V", "V", "V", "V", "Ir", "Ir", "Ir", "Ir", "Ir", "Ir", "Ir", "Ir", "V", "V", "V", "V"], "cartesian_positions_angstrom": [[-5.534, 5.152, -15.864], [-3.436, 7.212, -15.858], [-2.454, 1.988, -15.851], [-0.353, 4.081, -15.812], [2.274, 3.552, -15.533], [0.166, 1.496, -15.481], [-5.009, 2.534, -15.496], [-2.964, 4.62, -15.501], [-6.581, 4.133, -13.741], [-4.534, 6.266, -13.717], [0.812, 4.994, -13.694], [-1.446, 3.038, -13.726], [-0.768, 0.398, -13.392], [1.297, 2.47, -13.239], [-1.904, 5.658, -13.347], [-3.952, 3.584, -13.25], [-0.548, 2.084, -11.77], [0.104, 5.917, -11.682], [-3.749, 5.335, -11.634], [-1.561, 4.328, -11.404], [-6.284, 3.32, -11.199], [2.278, 2.413, -10.677], [-2.27, 1.978, -9.776], [-6.286, 4.458, -8.978], [-2.061, 4.343, -8.942], [2.11, 3.992, -8.662], [-4.19, 4.211, -7.505], [4.275, 4.14, -7.361], [-0.077, 4.122, -7.324], [-4.16, 6.225, -5.906], [-0.002, 2.044, -5.874], [-4.178, 2.121, -5.951], [-2.087, 2.087, -4.428], [-2.087, 6.262, -4.428], [2.087, 2.087, -4.428], [-2.087, 4.174, -2.952], [-6.262, 4.174, -2.952], [2.087, 4.174, -2.952], [4.174, 4.174, -1.476], [0.0, 4.174, -1.476], [-4.174, 4.174, -1.476], [0.0, 2.087, 0.0], [-4.174, 2.087, 0.0], [-4.174, 6.262, 0.0], [-2.087, 6.262, 1.476], [2.087, 2.087, 1.476], [-2.087, 2.087, 1.476], [-6.262, 4.174, 2.952], [2.087, 4.174, 2.952], [-2.087, 4.174, 2.952], [0.0, 4.174, 4.428], [-4.174, 4.174, 4.428], [0.0, 0.0, 4.428], [-4.224, 2.097, 5.906], [-4.152, 6.259, 5.897], [-0.005, 2.092, 5.916], [2.12, 2.03, 7.365], [-2.132, 2.188, 7.355], [-2.111, 6.273, 7.447], [2.08, 4.198, 8.697], [-2.272, 4.215, 8.955], [-6.207, 4.177, 8.963], [-0.026, 4.154, 10.108], [-0.059, 0.174, 10.214], [-4.292, 4.267, 10.79], [-3.313, 1.736, 11.813], [-4.805, 6.639, 11.826], [0.169, 2.227, 11.818], [-1.351, 5.392, 13.167], [-0.248, 0.265, 13.323], [-3.505, 3.379, 13.453], [1.861, 2.296, 13.412], [1.471, 4.861, 13.821], [-0.823, 2.793, 13.859], [-3.878, 5.96, 13.855], [-6.032, 3.95, 13.837], [-4.36, 2.319, 15.63], [0.784, 1.233, 15.631], [2.919, 3.343, 15.63], [-2.327, 4.382, 15.664], [0.298, 3.865, 15.894], [-2.818, 7.006, 15.94], [-4.952, 4.93, 15.954], [-1.806, 1.755, 15.989], [-1.763, 5.91, 17.684], [-0.711, 0.689, 17.718], [-3.845, 3.82, 17.677], [1.356, 2.79, 17.68], [-1.221, 3.298, 18.047], [-4.371, 6.439, 18.038], [0.856, 5.384, 18.05], [-6.454, 4.351, 18.042], [-2.808, 4.881, 19.897], [2.399, 3.825, 19.916], [-4.892, 2.79, 19.896], [0.313, 1.747, 19.904], [-0.198, 4.354, 20.226], [-3.328, 7.476, 20.223], [-2.283, 2.27, 20.242], [-5.414, 5.395, 20.231]]}}, {"contact_face": "(130)", "contact_strains_percent": [5.0, -4.3], "area_angstrom2": 52.3, "formula": "In24Ir24P28V21", "electron_barrier_eV": 0.26, "hole_barrier_eV": 1.08, "interface_energy_J_per_m2": 0.98, "rough_electron_barriers_at_the_semiconductors_upper_and_lower_faces_from_the_field_in_its_middle_eV": [0.16, 0.35], "k_mesh": [6, 4, 1], "largest_force_eV_per_angstrom": 0.111, "relaxation_settled": true, "thickest_mixed_layer_angstrom": 0.6, "contact_atoms": 45, "contact_atoms_over_3.6_angstrom_from_the_semiconductors": 25, "structure_from_the_learned_potential": {"lattice_angstrom": [[4.174, 4.174, 0.0], [-8.349, 4.174, 0.0], [-1.557, 0.89, 36.999]], "species": ["V", "V", "Ir", "Ir", "Ir", "Ir", "V", "V", "Ir", "Ir", "V", "V", "Ir", "Ir", "P", "P", "P", "In", "In", "In", "P", "P", "P", "In", "In", "In", "P", "P", "P", "In", "In", "In", "P", "P", "P", "In", "In", "In", "P", "P", "P", "In", "In", "In", "P", "P", "P", "In", "In", "In", "P", "P", "P", "In", "In", "In", "P", "P", "P", "In", "In", "In", "P", "P", "P", "Ir", "V", "V", "Ir", "P", "Ir", "Ir", "V", "V", "V", "Ir", "Ir", "Ir", "V", "V", "Ir", "V", "V", "Ir", "Ir", "Ir", "Ir", "V", "V", "V", "V", "Ir", "Ir", "Ir", "Ir", "V", "V"], "cartesian_positions_angstrom": [[-7.403, 4.106, -15.482], [-5.325, 6.191, -15.418], [-1.321, 4.288, -15.305], [-3.442, 2.206, -15.259], [2.651, 4.5, -14.825], [0.555, 2.398, -14.796], [-3.831, 4.652, -14.552], [-1.745, 6.783, -14.508], [-6.141, 4.924, -13.311], [-4.089, 7.029, -13.307], [0.404, 4.618, -13.237], [-1.656, 2.55, -13.217], [-2.113, 5.043, -12.688], [-4.186, 2.949, -12.52], [2.701, 4.445, -12.494], [0.563, 2.364, -12.38], [-4.299, 5.226, -11.789], [-2.435, 2.279, -10.475], [-1.637, 6.326, -10.386], [-6.215, 6.187, -10.232], [2.064, 4.268, -8.984], [-2.032, 4.231, -8.845], [-6.305, 4.092, -8.8], [-4.143, 4.197, -7.38], [4.095, 4.171, -7.393], [0.036, 4.151, -7.378], [-4.19, 6.272, -5.906], [0.007, 2.071, -5.909], [-4.161, 2.085, -5.921], [-2.087, 2.087, -4.428], [-2.087, 6.262, -4.428], [-6.262, 6.262, -4.428], [-2.087, 4.174, -2.952], [-6.262, 4.174, -2.952], [2.087, 4.174, -2.952], [4.174, 4.174, -1.476], [0.0, 4.174, -1.476], [-4.174, 4.174, -1.476], [0.0, 2.087, 0.0], [-4.174, 2.087, 0.0], [-4.174, 6.262, 0.0], [-2.087, 6.262, 1.476], [2.087, 2.087, 1.476], [-2.087, 2.087, 1.476], [-6.262, 4.174, 2.952], [2.087, 4.174, 2.952], [-2.087, 4.174, 2.952], [0.0, 4.174, 4.428], [-4.174, 4.174, 4.428], [0.0, 0.0, 4.428], [-4.136, 2.086, 5.919], [-4.232, 6.255, 5.912], [0.021, 2.093, 5.916], [2.061, 2.11, 7.454], [-2.041, 2.04, 7.401], [-2.106, 6.31, 7.288], [-2.028, 4.22, 8.755], [-6.453, 4.138, 8.862], [2.22, 4.178, 8.997], [-4.214, 4.135, 9.997], [0.028, 4.207, 10.263], [-4.154, 8.172, 10.766], [-3.988, 2.25, 11.704], [-0.226, 2.394, 12.064], [-4.618, 5.079, 12.358], [-6.85, 4.949, 12.97], [-0.298, 4.656, 13.212], [-2.255, 2.702, 13.245], [-4.741, 7.153, 13.289], [2.167, 4.682, 13.7], [-4.923, 3.114, 13.826], [-2.854, 5.146, 13.942], [0.904, 2.784, 14.145], [-3.034, 7.587, 15.144], [-5.29, 5.386, 15.206], [0.862, 5.633, 15.453], [-1.201, 3.526, 15.478], [2.803, 3.716, 15.986], [-3.696, 3.904, 16.064], [-1.581, 5.987, 16.089], [0.634, 1.586, 16.224], [-1.608, 1.794, 17.413], [0.509, 3.896, 17.398], [-5.951, 4.054, 17.47], [-3.851, 6.158, 17.425], [-4.064, 2.181, 18.129], [-1.976, 4.272, 18.12], [2.043, 2.352, 18.212], [-0.097, 0.226, 18.268], [-4.236, 4.449, 19.46], [-2.163, 6.527, 19.474], [-0.242, 2.548, 19.56], [1.831, 4.613, 19.557], [-6.688, 4.806, 20.218], [-4.611, 6.883, 20.24], [-0.642, 5.012, 20.324], [-2.727, 2.932, 20.321]]}, "structure_relaxed_in_r2scan": {"lattice_angstrom": [[4.174, 4.174, 0.0], [-8.349, 4.174, 0.0], [-1.538, 0.828, 36.943]], "species": ["V", "V", "Ir", "Ir", "Ir", "Ir", "V", "V", "Ir", "Ir", "V", "V", "Ir", "Ir", "P", "P", "P", "In", "In", "In", "P", "P", "P", "In", "In", "In", "P", "P", "P", "In", "In", "In", "P", "P", "P", "In", "In", "In", "P", "P", "P", "In", "In", "In", "P", "P", "P", "In", "In", "In", "P", "P", "P", "In", "In", "In", "P", "P", "P", "In", "In", "In", "P", "P", "P", "Ir", "V", "V", "Ir", "P", "Ir", "Ir", "V", "V", "V", "Ir", "Ir", "Ir", "V", "V", "Ir", "V", "V", "Ir", "Ir", "Ir", "Ir", "V", "V", "V", "V", "Ir", "Ir", "Ir", "Ir", "V", "V"], "cartesian_positions_angstrom": [[-7.389, 4.125, -15.465], [-5.31, 6.206, -15.402], [-1.311, 4.308, -15.259], [-3.438, 2.223, -15.233], [2.664, 4.515, -14.801], [0.585, 2.415, -14.8], [-3.821, 4.681, -14.544], [-1.748, 6.786, -14.494], [-6.119, 4.919, -13.272], [-4.056, 7.026, -13.298], [0.432, 4.648, -13.233], [-1.626, 2.57, -13.24], [-2.104, 5.008, -12.654], [-4.193, 2.93, -12.517], [2.743, 4.452, -12.474], [0.601, 2.39, -12.438], [-4.274, 5.215, -11.764], [-2.453, 2.302, -10.488], [-1.606, 6.334, -10.372], [-6.173, 6.164, -10.241], [2.055, 4.254, -9.002], [-2.05, 4.234, -8.831], [-6.316, 4.095, -8.789], [-4.157, 4.194, -7.366], [4.076, 4.169, -7.403], [0.032, 4.138, -7.386], [-4.193, 6.277, -5.899], [0.003, 2.066, -5.903], [-4.164, 2.074, -5.914], [-2.087, 2.087, -4.428], [-2.087, 6.262, -4.428], [-6.262, 6.262, -4.428], [-2.087, 4.174, -2.952], [-6.262, 4.174, -2.952], [2.087, 4.174, -2.952], [4.174, 4.174, -1.476], [0.0, 4.174, -1.476], [-4.174, 4.174, -1.476], [0.0, 2.087, 0.0], [-4.174, 2.087, 0.0], [-4.174, 6.262, 0.0], [-2.087, 6.262, 1.476], [2.087, 2.087, 1.476], [-2.087, 2.087, 1.476], [-6.262, 4.174, 2.952], [2.087, 4.174, 2.952], [-2.087, 4.174, 2.952], [0.0, 4.174, 4.428], [-4.174, 4.174, 4.428], [0.0, 0.0, 4.428], [-4.166, 2.094, 5.914], [-4.238, 6.262, 5.907], [-0.011, 2.1, 5.91], [2.039, 2.147, 7.438], [-2.079, 2.073, 7.411], [-2.122, 6.332, 7.317], [-2.082, 4.246, 8.787], [-6.475, 4.191, 8.861], [2.182, 4.208, 8.984], [-4.266, 4.186, 10.054], [-0.006, 4.223, 10.274], [-4.163, 8.21, 10.764], [-4.071, 2.277, 11.714], [-0.205, 2.41, 12.098], [-4.679, 5.113, 12.434], [-6.89, 4.957, 13.085], [-0.262, 4.634, 13.192], [-2.285, 2.703, 13.207], [-4.657, 7.228, 13.281], [2.232, 4.714, 13.638], [-4.939, 3.104, 13.836], [-2.812, 5.135, 13.924], [0.978, 2.84, 14.188], [-2.999, 7.501, 15.178], [-5.198, 5.394, 15.185], [0.882, 5.593, 15.413], [-1.179, 3.461, 15.428], [2.848, 3.686, 15.986], [-3.668, 3.865, 16.037], [-1.561, 5.911, 16.081], [0.677, 1.509, 16.163], [-1.58, 1.74, 17.385], [0.55, 3.847, 17.354], [-5.892, 4.011, 17.43], [-3.821, 6.109, 17.411], [-4.027, 2.132, 18.109], [-1.95, 4.218, 18.116], [2.065, 2.301, 18.157], [-0.068, 0.188, 18.244], [-4.204, 4.385, 19.45], [-2.112, 6.481, 19.446], [-0.201, 2.499, 19.505], [1.866, 4.558, 19.523], [-6.656, 4.76, 20.194], [-4.571, 6.825, 20.212], [-0.608, 4.97, 20.273], [-2.696, 2.881, 20.284]]}}, {"contact_face": "(010)", "contact_strains_percent": [5.0, 2.8], "area_angstrom2": 69.7, "formula": "In32Ir40P36V32", "electron_barrier_eV": -0.11, "hole_barrier_eV": 1.45, "interface_energy_J_per_m2": 0.84, "k_mesh": [4, 4, 1], "largest_force_eV_per_angstrom": 0.118, "relaxation_settled": true, "thickest_mixed_layer_angstrom": 0.0, "contact_atoms": 72, "contact_atoms_over_3.6_angstrom_from_the_semiconductors": 48, "structure_from_the_learned_potential": {"lattice_angstrom": [[8.349, 0.0, 0.0], [0.0, 8.349, 0.0], [-2.093, -2.055, 39.545]], "species": ["Ir", "Ir", "Ir", "Ir", "V", "V", "V", "V", "V", "V", "V", "V", "Ir", "Ir", "Ir", "Ir", "Ir", "Ir", "Ir", "Ir", "P", "P", "P", "P", "In", "In", "In", "In", "P", "P", "P", "P", "In", "In", "In", "In", "P", "P", "P", "P", "In", "In", "In", "In", "P", "P", "P", "P", "In", "In", "In", "In", "P", "P", "P", "P", "In", "In", "In", "In", "P", "P", "P", "P", "In", "In", "In", "In", "P", "P", "P", "P", "In", "In", "In", "In", "P", "P", "P", "P", "In", "In", "In", "In", "P", "P", "P", "P", "Ir", "Ir", "Ir", "Ir", "Ir", "Ir", "Ir", "Ir", "V", "V", "V", "V", "V", "V", "V", "V", "Ir", "Ir", "Ir", "Ir", "Ir", "Ir", "Ir", "Ir", "V", "V", "V", "V", "V", "V", "V", "V", "Ir", "Ir", "Ir", "Ir", "Ir", "Ir", "Ir", "Ir", "V", "V", "V", "V", "V", "V", "V", "V", "Ir", "Ir", "Ir", "Ir"], "cartesian_positions_angstrom": [[6.274, 2.066, -16.274], [2.099, 6.24, -16.273], [4.186, 4.154, -16.276], [0.011, 8.328, -16.276], [0.238, 2.258, -14.949], [4.412, 6.434, -14.949], [8.13, 6.048, -14.952], [3.955, 1.874, -14.952], [2.298, 0.165, -14.851], [6.472, 4.34, -14.851], [6.068, 8.141, -14.852], [1.894, 3.966, -14.852], [6.271, 2.07, -13.436], [2.097, 6.244, -13.435], [4.184, 4.155, -13.432], [0.008, 8.33, -13.431], [0.011, 4.157, -13.069], [4.185, 8.331, -13.069], [2.1, 2.067, -13.014], [6.274, 6.241, -13.014], [4.307, 2.205, -12.094], [0.132, 6.379, -12.094], [8.231, 1.929, -12.096], [4.057, 6.103, -12.096], [2.086, 2.085, -10.329], [6.261, 6.26, -10.329], [2.094, 6.261, -10.329], [6.269, 2.086, -10.329], [6.274, 4.187, -8.877], [2.076, 4.16, -8.878], [2.099, 0.012, -8.876], [6.251, 8.334, -8.878], [4.174, 4.174, -7.391], [4.174, 8.349, -7.372], [0.0, 4.174, -7.372], [-0.001, 8.349, -7.391], [4.175, 6.256, -5.924], [4.176, 2.09, -5.923], [0.002, 6.265, -5.923], [0.0, 2.081, -5.923], [6.262, 2.087, -4.428], [6.262, 6.262, -4.428], [2.087, 2.087, -4.428], [2.087, 6.262, -4.428], [6.262, 4.174, -2.952], [6.262, 0.0, -2.952], [2.087, 4.174, -2.952], [2.087, 0.0, -2.952], [0.0, 8.349, -1.476], [0.0, 4.174, -1.476], [4.174, 8.349, -1.476], [4.174, 4.174, -1.476], [0.0, 2.087, 0.0], [0.0, 6.262, 0.0], [4.174, 2.087, 0.0], [4.174, 6.262, 0.0], [2.087, 6.262, 1.476], [2.087, 2.087, 1.476], [6.262, 6.262, 1.476], [6.262, 2.087, 1.476], [2.087, 0.0, 2.952], [2.087, 4.174, 2.952], [6.262, 0.0, 2.952], [6.262, 4.174, 2.952], [4.174, 4.174, 4.428], [4.174, 8.349, 4.428], [0.0, 4.174, 4.428], [0.0, 0.0, 4.428], [4.17, 6.26, 5.924], [4.18, 2.087, 5.924], [0.005, 6.262, 5.924], [-0.004, 2.086, 5.924], [6.261, 2.088, 7.392], [6.262, 6.262, 7.372], [2.087, 2.088, 7.372], [2.087, 6.262, 7.392], [6.249, 8.337, 8.878], [6.278, 4.185, 8.879], [2.074, 4.162, 8.878], [2.103, 0.011, 8.879], [0.001, -0.001, 10.326], [4.176, 4.174, 10.326], [4.176, 8.343, 10.335], [0.002, 4.169, 10.334], [4.033, 6.135, 12.091], [8.207, 1.96, 12.091], [4.308, 2.216, 12.095], [0.134, 6.391, 12.096], [4.174, 0.003, 13.02], [8.348, 4.178, 13.02], [2.084, 2.092, 13.069], [6.258, 6.266, 13.069], [6.262, 2.091, 13.432], [2.087, 6.265, 13.432], [4.176, 4.178, 13.44], [8.351, 0.004, 13.44], [1.9, 3.973, 14.85], [6.074, 8.147, 14.85], [6.447, 4.377, 14.855], [2.272, 0.203, 14.855], [3.984, 1.859, 14.95], [8.158, 6.033, 14.95], [0.191, 2.318, 14.956], [4.366, 6.492, 14.956], [2.088, 6.265, 16.277], [6.262, 2.09, 16.277], [4.175, 4.177, 16.276], [8.349, 0.002, 16.276], [4.178, 0.005, 16.749], [2.09, 2.091, 16.749], [6.264, 6.266, 16.749], [0.003, 4.179, 16.749], [1.884, 8.149, 18.139], [8.144, 1.881, 18.145], [3.969, 6.056, 18.145], [6.059, 3.975, 18.139], [4.381, 2.304, 18.149], [2.292, 4.384, 18.143], [6.467, 0.21, 18.143], [0.207, 6.478, 18.149], [4.176, 0.005, 19.548], [2.089, 2.093, 19.548], [6.263, 6.267, 19.548], [0.002, 4.18, 19.548], [2.091, 6.27, 19.999], [0.004, 0.008, 20.0], [4.178, 4.182, 20.0], [6.266, 2.095, 19.999], [8.147, 6.066, 21.404], [6.053, 8.15, 21.398], [1.879, 3.976, 21.398], [3.973, 1.891, 21.404], [2.3, 0.215, 21.402], [0.206, 2.3, 21.408], [4.381, 6.474, 21.408], [6.475, 4.389, 21.402], [2.09, 6.271, 22.799], [0.003, 0.008, 22.8], [4.178, 4.183, 22.8], [6.264, 2.096, 22.799]]}, "structure_relaxed_in_r2scan": {"lattice_angstrom": [[8.349, 0.0, 0.0], [0.0, 8.349, 0.0], [-2.091, -2.065, 39.471]], "species": ["Ir", "Ir", "Ir", "Ir", "V", "V", "V", "V", "V", "V", "V", "V", "Ir", "Ir", "Ir", "Ir", "Ir", "Ir", "Ir", "Ir", "P", "P", "P", "P", "In", "In", "In", "In", "P", "P", "P", "P", "In", "In", "In", "In", "P", "P", "P", "P", "In", "In", "In", "In", "P", "P", "P", "P", "In", "In", "In", "In", "P", "P", "P", "P", "In", "In", "In", "In", "P", "P", "P", "P", "In", "In", "In", "In", "P", "P", "P", "P", "In", "In", "In", "In", "P", "P", "P", "P", "In", "In", "In", "In", "P", "P", "P", "P", "Ir", "Ir", "Ir", "Ir", "Ir", "Ir", "Ir", "Ir", "V", "V", "V", "V", "V", "V", "V", "V", "Ir", "Ir", "Ir", "Ir", "Ir", "Ir", "Ir", "Ir", "V", "V", "V", "V", "V", "V", "V", "V", "Ir", "Ir", "Ir", "Ir", "Ir", "Ir", "Ir", "Ir", "V", "V", "V", "V", "V", "V", "V", "V", "Ir", "Ir", "Ir", "Ir"], "cartesian_positions_angstrom": [[6.268, 2.069, -16.245], [2.094, 6.244, -16.244], [4.181, 4.156, -16.227], [0.007, 8.33, -16.228], [0.238, 2.283, -14.906], [4.412, 6.458, -14.906], [8.125, 6.029, -14.905], [3.95, 1.855, -14.905], [2.278, 0.165, -14.822], [6.453, 4.34, -14.822], [6.085, 8.148, -14.821], [1.91, 3.973, -14.821], [6.269, 2.07, -13.375], [2.094, 6.245, -13.375], [4.181, 4.157, -13.396], [0.006, 8.331, -13.396], [0.008, 4.158, -13.033], [4.183, 8.332, -13.033], [2.093, 2.071, -13.034], [6.268, 6.246, -13.034], [4.28, 2.196, -12.064], [0.105, 6.37, -12.064], [8.255, 1.943, -12.066], [4.08, 6.118, -12.066], [2.089, 2.084, -10.344], [6.264, 6.259, -10.344], [2.092, 6.259, -10.383], [6.267, 2.084, -10.383], [6.268, 4.166, -8.89], [2.086, 4.177, -8.891], [2.093, -0.009, -8.89], [6.26, 8.351, -8.89], [4.176, 4.172, -7.409], [4.176, 8.348, -7.397], [0.002, 4.173, -7.397], [0.002, 8.347, -7.409], [4.177, 6.256, -5.912], [4.172, 2.09, -5.912], [-0.002, 6.264, -5.912], [0.003, 2.082, -5.912], [6.262, 2.087, -4.428], [6.262, 6.262, -4.428], [2.087, 2.087, -4.428], [2.087, 6.262, -4.428], [6.262, 4.174, -2.952], [6.262, 0.0, -2.952], [2.087, 4.174, -2.952], [2.087, 0.0, -2.952], [0.0, 8.349, -1.476], [0.0, 4.174, -1.476], [4.174, 8.349, -1.476], [4.174, 4.174, -1.476], [0.0, 2.087, 0.0], [0.0, 6.262, 0.0], [4.174, 2.087, 0.0], [4.174, 6.262, 0.0], [2.087, 6.262, 1.476], [2.087, 2.087, 1.476], [6.262, 6.262, 1.476], [6.262, 2.087, 1.476], [2.087, 0.0, 2.952], [2.087, 4.174, 2.952], [6.262, 0.0, 2.952], [6.262, 4.174, 2.952], [4.174, 4.174, 4.428], [4.174, 8.349, 4.428], [0.0, 4.174, 4.428], [0.0, 0.0, 4.428], [4.172, 6.264, 5.915], [4.18, 2.085, 5.914], [0.005, 6.26, 5.914], [-0.003, 2.09, 5.915], [6.263, 2.088, 7.414], [6.263, 6.262, 7.402], [2.089, 2.088, 7.402], [2.088, 6.263, 7.414], [6.268, 8.346, 8.898], [6.261, 4.179, 8.9], [2.094, 4.172, 8.898], [2.087, 0.005, 8.9], [0.002, 0.002, 10.394], [4.177, 4.176, 10.394], [4.178, 8.348, 10.361], [0.004, 4.174, 10.361], [4.05, 6.161, 12.083], [8.224, 1.986, 12.083], [4.302, 2.193, 12.084], [0.127, 6.367, 12.084], [4.178, 0.002, 13.053], [8.353, 4.177, 13.053], [2.089, 2.091, 13.053], [6.263, 6.266, 13.053], [6.264, 2.09, 13.416], [2.089, 6.264, 13.416], [4.177, 4.178, 13.402], [8.352, 0.003, 13.402], [1.905, 3.994, 14.843], [6.08, 8.168, 14.843], [6.448, 4.361, 14.842], [2.273, 0.186, 14.842], [3.963, 1.859, 14.927], [8.138, 6.034, 14.927], [0.216, 2.322, 14.927], [4.39, 6.496, 14.927], [2.091, 6.265, 16.251], [6.265, 2.091, 16.251], [4.178, 4.178, 16.27], [8.352, 0.004, 16.271], [4.177, 0.004, 16.73], [2.09, 2.09, 16.714], [6.265, 6.265, 16.714], [0.003, 4.178, 16.73], [1.886, 8.144, 18.118], [8.138, 1.873, 18.121], [3.963, 6.048, 18.121], [6.06, 3.97, 18.118], [4.392, 2.31, 18.12], [2.295, 4.388, 18.117], [6.47, 0.213, 18.117], [0.218, 6.484, 18.12], [4.178, 0.005, 19.541], [2.091, 2.092, 19.54], [6.266, 6.266, 19.54], [0.004, 4.179, 19.541], [2.09, 6.265, 19.958], [0.003, 0.004, 19.958], [4.177, 4.178, 19.958], [6.265, 2.091, 19.958], [8.143, 6.061, 21.381], [6.046, 8.139, 21.378], [1.872, 3.964, 21.378], [3.968, 1.887, 21.381], [2.309, 0.219, 21.376], [0.212, 2.296, 21.379], [4.387, 6.471, 21.379], [6.484, 4.394, 21.376], [2.091, 6.266, 22.783], [0.003, 0.005, 22.768], [4.178, 4.18, 22.768], [6.265, 2.092, 22.783]]}}, {"contact_face": "(110)", "contact_strains_percent": [-1.0, -5.6], "area_angstrom2": 69.7, "formula": "In32Ir36P37V36", "electron_barrier_eV": 0.29, "hole_barrier_eV": 1.05, "interface_energy_J_per_m2": 0.95, "rough_electron_barriers_at_the_semiconductors_upper_and_lower_faces_from_the_field_in_its_middle_eV": [0.12, 0.46], "k_mesh": [4, 4, 1], "largest_force_eV_per_angstrom": 0.093, "relaxation_settled": true, "thickest_mixed_layer_angstrom": 0.0, "contact_atoms": 72, "contact_atoms_over_3.6_angstrom_from_the_semiconductors": 48, "structure_from_the_learned_potential": {"lattice_angstrom": [[8.349, 0.0, 0.0], [0.0, 8.349, 0.0], [1.287, -3.141, 38.507]], "species": ["V", "V", "V", "V", "V", "V", "Ir", "Ir", "Ir", "Ir", "Ir", "Ir", "Ir", "Ir", "Ir", "Ir", "Ir", "Ir", "V", "V", "V", "V", "V", "V", "P", "P", "P", "P", "In", "In", "In", "In", "P", "P", "P", "P", "In", "In", "In", "In", "P", "P", "P", "P", "In", "In", "In", "In", "P", "P", "P", "P", "In", "In", "In", "In", "P", "P", "P", "P", "In", "In", "In", "In", "P", "P", "P", "P", "In", "In", "In", "In", "P", "P", "P", "P", "In", "In", "In", "In", "P", "P", "P", "P", "In", "In", "In", "In", "P", "P", "P", "P", "P", "V", "V", "V", "V", "V", "V", "Ir", "Ir", "Ir", "Ir", "Ir", "Ir", "Ir", "Ir", "Ir", "Ir", "Ir", "Ir", "V", "V", "V", "V", "V", "V", "V", "V", "V", "V", "V", "V", "Ir", "Ir", "Ir", "Ir", "Ir", "Ir", "Ir", "Ir", "Ir", "Ir", "Ir", "Ir", "V", "V", "V", "V", "V", "V"], "cartesian_positions_angstrom": [[1.393, 4.007, -15.914], [6.962, 4.008, -15.916], [6.961, 8.184, -15.917], [1.393, 8.184, -15.915], [4.179, 4.007, -15.897], [4.179, 8.183, -15.898], [2.791, 1.919, -15.461], [2.791, 6.093, -15.456], [0.003, 1.908, -15.457], [5.567, 1.919, -15.458], [0.003, 6.082, -15.453], [5.566, 6.093, -15.452], [0.005, 8.207, -13.664], [2.798, 8.155, -13.649], [2.798, 3.978, -13.649], [0.005, 4.032, -13.663], [5.56, 3.979, -13.649], [5.56, 8.156, -13.649], [1.45, 1.864, -13.188], [1.45, 6.039, -13.185], [6.905, 1.864, -13.186], [6.906, 6.038, -13.183], [4.179, 6.076, -12.694], [4.178, 1.901, -12.692], [4.177, 3.994, -11.752], [4.177, 8.168, -11.752], [8.35, 7.043, -11.592], [0.001, 2.866, -11.593], [2.256, 2.039, -10.39], [2.255, 6.214, -10.389], [6.093, 2.042, -10.391], [6.093, 6.217, -10.39], [6.226, 4.147, -8.862], [2.125, 4.146, -8.86], [2.125, 8.321, -8.86], [6.226, 8.322, -8.862], [4.175, 4.201, -7.351], [4.175, 8.376, -7.35], [-0.001, 4.146, -7.422], [-0.001, 8.321, -7.422], [4.176, 6.283, -5.886], [4.176, 2.109, -5.886], [0.001, 6.237, -5.927], [0.001, 2.062, -5.927], [6.262, 2.087, -4.428], [6.262, 6.262, -4.428], [2.087, 2.087, -4.428], [2.087, 6.262, -4.428], [6.262, 4.174, -2.952], [6.262, 0.0, -2.952], [2.087, 4.174, -2.952], [2.087, 0.0, -2.952], [0.0, 8.349, -1.476], [0.0, 4.174, -1.476], [4.174, 8.349, -1.476], [4.174, 4.174, -1.476], [0.0, 2.087, 0.0], [0.0, 6.262, 0.0], [4.174, 2.087, 0.0], [4.174, 6.262, 0.0], [2.087, 6.262, 1.476], [2.087, 2.087, 1.476], [6.262, 6.262, 1.476], [6.262, 2.087, 1.476], [2.087, 0.0, 2.952], [2.087, 4.174, 2.952], [6.262, 0.0, 2.952], [6.262, 4.174, 2.952], [4.174, 4.174, 4.428], [4.174, 8.349, 4.428], [0.0, 4.174, 4.428], [0.0, 0.0, 4.428], [4.168, 6.271, 5.924], [4.186, 2.085, 5.922], [-0.007, 6.255, 5.917], [0.0, 2.086, 5.903], [6.28, 2.052, 7.386], [6.255, 6.29, 7.386], [2.081, 2.053, 7.362], [2.076, 6.284, 7.386], [2.045, 4.155, 8.83], [2.037, 0.006, 8.89], [6.44, -0.0, 8.904], [6.17, 4.166, 8.851], [4.237, 8.262, 10.171], [8.277, 4.382, 10.257], [4.072, 3.968, 10.376], [0.105, 8.353, 10.717], [4.353, 6.165, 11.837], [1.36, 6.118, 11.849], [4.057, 1.846, 11.884], [6.647, 6.233, 11.908], [8.229, 2.706, 12.186], [8.23, 4.974, 13.333], [2.675, 4.99, 13.446], [8.253, 0.78, 13.467], [2.66, 0.835, 13.545], [5.471, 0.847, 13.555], [5.505, 4.949, 13.622], [1.308, 2.925, 14.039], [1.292, 7.146, 14.02], [4.071, 7.139, 14.05], [4.067, 2.97, 14.074], [6.848, 2.897, 14.072], [6.852, 7.159, 14.063], [1.295, 5.032, 15.787], [4.072, 0.845, 15.825], [1.293, 0.859, 15.855], [4.068, 5.035, 15.847], [6.864, 5.022, 15.84], [6.859, 0.857, 15.892], [2.672, 7.116, 16.284], [5.458, 7.116, 16.291], [8.269, 2.956, 16.307], [8.263, 7.108, 16.291], [2.682, 2.962, 16.328], [5.45, 2.954, 16.33], [2.669, 5.547, 18.046], [2.681, 1.38, 18.064], [8.264, 5.545, 18.052], [8.253, 1.389, 18.067], [5.463, 5.549, 18.049], [5.459, 1.38, 18.067], [4.072, 7.645, 18.521], [4.072, 3.474, 18.543], [1.291, 7.645, 18.518], [1.292, 3.47, 18.547], [6.858, 7.644, 18.509], [6.858, 3.476, 18.53], [4.076, 5.563, 20.371], [4.077, 1.386, 20.377], [1.292, 5.562, 20.37], [1.293, 1.381, 20.374], [6.858, 5.564, 20.366], [6.857, 1.386, 20.368], [2.691, 7.64, 20.848], [2.691, 3.466, 20.858], [8.238, 7.64, 20.846], [8.238, 3.465, 20.856], [5.468, 7.647, 20.836], [5.469, 3.473, 20.847]]}, "structure_relaxed_in_r2scan": {"lattice_angstrom": [[8.349, 0.0, 0.0], [0.0, 8.349, 0.0], [1.346, -3.137, 38.536]], "species": ["V", "V", "V", "V", "V", "V", "Ir", "Ir", "Ir", "Ir", "Ir", "Ir", "Ir", "Ir", "Ir", "Ir", "Ir", "Ir", "V", "V", "V", "V", "V", "V", "P", "P", "P", "P", "In", "In", "In", "In", "P", "P", "P", "P", "In", "In", "In", "In", "P", "P", "P", "P", "In", "In", "In", "In", "P", "P", "P", "P", "In", "In", "In", "In", "P", "P", "P", "P", "In", "In", "In", "In", "P", "P", "P", "P", "In", "In", "In", "In", "P", "P", "P", "P", "In", "In", "In", "In", "P", "P", "P", "P", "In", "In", "In", "In", "P", "P", "P", "P", "P", "V", "V", "V", "V", "V", "V", "Ir", "Ir", "Ir", "Ir", "Ir", "Ir", "Ir", "Ir", "Ir", "Ir", "Ir", "Ir", "V", "V", "V", "V", "V", "V", "V", "V", "V", "V", "V", "V", "Ir", "Ir", "Ir", "Ir", "Ir", "Ir", "Ir", "Ir", "Ir", "Ir", "Ir", "Ir", "V", "V", "V", "V", "V", "V"], "cartesian_positions_angstrom": [[1.39, 3.938, -15.947], [6.958, 3.938, -15.946], [6.958, 8.116, -15.948], [1.39, 8.115, -15.949], [4.176, 3.949, -15.93], [4.176, 8.126, -15.93], [2.792, 1.853, -15.483], [2.792, 6.029, -15.479], [0.0, 1.848, -15.448], [5.557, 1.854, -15.48], [-0.0, 6.023, -15.447], [5.557, 6.029, -15.477], [-0.0, 8.171, -13.633], [2.806, 8.104, -13.661], [2.806, 3.928, -13.663], [0.0, 3.997, -13.632], [5.542, 3.929, -13.662], [5.543, 8.104, -13.66], [1.476, 1.79, -13.238], [1.474, 5.964, -13.234], [6.875, 1.789, -13.236], [6.874, 5.965, -13.233], [4.175, 6.016, -12.65], [4.175, 1.842, -12.647], [4.173, 3.931, -11.776], [4.173, 8.104, -11.776], [8.35, 6.945, -11.624], [0.001, 2.768, -11.626], [2.264, 2.049, -10.399], [2.264, 6.224, -10.397], [6.085, 2.05, -10.399], [6.085, 6.225, -10.398], [6.24, 4.152, -8.868], [2.109, 4.151, -8.868], [2.109, 8.326, -8.868], [6.24, 8.327, -8.868], [4.175, 4.203, -7.367], [4.174, 8.378, -7.367], [0.0, 4.154, -7.412], [-0.0, 8.329, -7.412], [4.174, 6.285, -5.892], [4.174, 2.111, -5.892], [-0.0, 6.244, -5.917], [-0.0, 2.07, -5.917], [6.262, 2.087, -4.428], [6.262, 6.262, -4.428], [2.087, 2.087, -4.428], [2.087, 6.262, -4.428], [6.262, 4.174, -2.952], [6.262, 0.0, -2.952], [2.087, 4.174, -2.952], [2.087, 0.0, -2.952], [0.0, 8.349, -1.476], [0.0, 4.174, -1.476], [4.174, 8.349, -1.476], [4.174, 4.174, -1.476], [0.0, 2.087, 0.0], [0.0, 6.262, 0.0], [4.174, 2.087, 0.0], [4.174, 6.262, 0.0], [2.087, 6.262, 1.476], [2.087, 2.087, 1.476], [6.262, 6.262, 1.476], [6.262, 2.087, 1.476], [2.087, 0.0, 2.952], [2.087, 4.174, 2.952], [6.262, 0.0, 2.952], [6.262, 4.174, 2.952], [4.174, 4.174, 4.428], [4.174, 8.349, 4.428], [0.0, 4.174, 4.428], [0.0, 0.0, 4.428], [4.168, 6.272, 5.919], [4.169, 2.087, 5.915], [-0.005, 6.256, 5.914], [-0.006, 2.084, 5.901], [6.265, 2.049, 7.386], [6.256, 6.31, 7.397], [2.07, 2.039, 7.382], [2.079, 6.308, 7.399], [2.098, 4.163, 8.839], [1.955, 0.009, 8.932], [6.368, 0.013, 8.926], [6.246, 4.174, 8.841], [4.167, 8.145, 10.184], [8.348, 4.354, 10.269], [4.177, 3.883, 10.319], [-0.021, 8.378, 10.771], [4.026, 6.061, 11.821], [1.562, 6.166, 11.872], [4.145, 1.819, 11.893], [6.762, 6.162, 11.86], [8.306, 2.714, 12.192], [8.311, 4.94, 13.254], [2.702, 4.899, 13.558], [8.314, 0.737, 13.507], [2.748, 0.788, 13.55], [5.52, 0.781, 13.57], [5.567, 4.924, 13.496], [1.357, 2.875, 14.047], [1.36, 7.121, 14.001], [4.134, 7.105, 14.003], [4.136, 2.924, 14.081], [6.903, 2.882, 14.04], [6.913, 7.12, 13.997], [1.35, 4.98, 15.796], [4.131, 0.777, 15.815], [1.344, 0.79, 15.87], [4.132, 4.98, 15.838], [6.91, 4.984, 15.787], [6.918, 0.793, 15.872], [2.74, 7.057, 16.294], [5.525, 7.053, 16.292], [8.303, 2.921, 16.303], [8.305, 7.032, 16.285], [2.744, 2.899, 16.343], [5.519, 2.903, 16.338], [2.73, 5.514, 18.069], [2.732, 1.345, 18.088], [8.308, 5.507, 18.084], [8.309, 1.36, 18.059], [5.524, 5.516, 18.073], [5.526, 1.347, 18.083], [4.13, 7.613, 18.492], [4.13, 3.435, 18.516], [1.343, 7.608, 18.501], [1.347, 3.435, 18.526], [6.917, 7.609, 18.492], [6.912, 3.438, 18.516], [4.128, 5.526, 20.394], [4.129, 1.346, 20.404], [1.346, 5.532, 20.408], [1.345, 1.349, 20.411], [6.913, 5.527, 20.396], [6.914, 1.345, 20.399], [2.745, 7.61, 20.832], [2.745, 3.434, 20.844], [8.295, 7.611, 20.833], [8.295, 3.431, 20.846], [5.522, 7.617, 20.831], [5.521, 3.441, 20.845]]}}], "notes_on_the_results": {"notes": ["in cells 2, 3 and 4 the two interfaces together are rich in the semiconductor's anions, as the search could choose among a face's endings and add atoms; a real contact with fewer to draw on could have another barrier", "at electron barriers under 0.09 eV the Fermi level is inside r²SCAN's own conduction band, whose electrons may hold the barrier up", "the search could add or remove atoms at the chemical potentials given, as if from a reservoir, and the interface energy includes what that gained; had the two crystals been their only source, with pure elements left over, the same cells would give 1.36 J/m², or less if those elements reacted in turn"]}, "run_times": ["structure search with the learned potential PET-MAD, 5 runs (97 to 141 atoms): 343 to 729 s each on 16 vCPUs (AMD EPYC, Intel Xeon).", "r²SCAN relaxation in our DFT code, 4 runs (97 to 141 atoms): 107 to 449 s each on 16 vCPUs (AMD EPYC).", "r²SCAN single point in our DFT code (100 atoms): 639 s on 16 vCPUs (AMD EPYC).", "r²SCAN single point in our DFT code, 3 runs (97 to 141 atoms): 183 to 243 s each on 16 vCPUs (AMD EPYC, Intel Xeon)."]}